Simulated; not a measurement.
{"material": "amorphous In₆₆Sn₂₀Mg₁₄ oxide", "nominal_atomic_percent": {"In": 26.09, "Mg": 5.53, "O": 60.47, "Sn": 7.91}, "how_its_cells_were_made": "The learned potential PET-MAD-S 1.6 cooled 6 melts of about 100 atoms (starting temperature 3000 to 4100 K) at 66 to 91 K/ps, with its pressure corrected to DFT's, to 45% of their starting temperature, and then to 300 K in a few ps. VASP, in r²SCAN+rVV10 without spin, then relaxed each glass's atoms and volume at 0 K. Springs kept the hot anions from pairing. So fast a quench leaves more disorder than a real glass has, and the composition may really crystallise or unmix.", "cell": "Number 6 of 6. One cell's values scatter about the glass's.", "atoms_in_the_cell": {"In": 26, "Mg": 5, "O": 60, "Sn": 8}, "structure": {"method": "A learned potential's quench, last relaxed in r²SCAN+rVV10 by our DFT code.", "cubic_cell_side_angstrom": 10.836, "positions_angstrom": {"In": [[10.48, 7.63, 0.91], [6.19, 5.78, 3.59], [2.7, 7.02, 10.38], [8.43, 10.3, 0.52], [10.7, 2.96, 6.59], [8.3, 0.63, 6.84], [5.57, 5.46, 0.36], [8.23, 8.14, 8.92], [0.68, 6.87, 7.49], [1.31, 9.22, 3.07], [2.91, 10.21, 0.22], [9.35, 0.95, 3.65], [3.44, 3.02, 0.92], [2.93, 6.15, 2.56], [2.18, 1.06, 4.92], [6.08, 3.48, 8.13], [3.52, 7.24, 5.45], [8.81, 5.14, 9.65], [0.14, 5.92, 4.27], [1.4, 4.0, 9.33], [6.11, 8.26, 0.76], [6.15, 0.41, 9.15], [5.76, 2.53, 3.94], [8.43, 6.12, 6.4], [5.45, 6.56, 8.11], [10.33, 9.34, 5.88]], "Mg": [[2.99, 9.38, 7.97], [6.7, 8.93, 5.81], [8.54, 3.71, 4.32], [4.92, 0.68, 6.22], [9.3, 2.22, 9.37]], "O": [[9.93, 0.71, 10.43], [7.62, 1.88, 8.4], [1.35, 2.95, 5.03], [4.02, 5.41, 4.37], [10.34, 1.09, 7.67], [4.01, 2.44, 5.21], [7.6, 7.11, 4.47], [9.41, 4.94, 3.07], [5.11, 6.84, 2.11], [4.39, 9.43, 1.38], [1.52, 0.69, 9.57], [9.29, 10.25, 2.36], [4.97, 1.83, 7.8], [10.55, 2.15, 2.37], [2.11, 8.87, 9.66], [5.15, 2.55, 1.96], [6.43, 10.5, 7.06], [3.89, 7.79, 7.36], [2.02, 3.03, 7.48], [7.75, 2.27, 2.97], [0.38, 10.67, 4.52], [4.55, 4.8, 7.26], [2.98, 10.41, 3.72], [2.99, 0.24, 6.79], [3.44, 5.11, 0.75], [6.96, 9.44, 10.01], [7.02, 1.01, 0.23], [0.95, 3.2, 0.36], [9.75, 4.65, 5.68], [0.97, 9.06, 7.39], [10.39, 5.68, 0.22], [8.86, 3.42, 0.2], [7.22, 6.54, 10.08], [7.03, 7.59, 7.2], [9.18, 9.67, 7.71], [10.39, 7.86, 3.1], [1.23, 4.92, 2.76], [9.57, 6.62, 8.27], [9.92, 8.91, 10.13], [10.28, 7.28, 5.78], [5.68, 0.5, 4.43], [2.6, 1.21, 1.33], [10.27, 3.76, 8.58], [4.11, 10.74, 9.34], [0.94, 10.07, 1.22], [1.77, 7.51, 1.33], [3.26, 3.01, 9.72], [8.33, 7.99, 1.27], [8.45, 9.77, 4.97], [1.78, 5.94, 8.93], [4.75, 7.13, 10.06], [6.7, 4.18, 4.84], [9.03, 2.0, 5.41], [6.02, 3.65, 10.26], [6.81, 4.73, 1.85], [5.04, 8.54, 4.78], [2.1, 7.55, 4.02], [7.42, 4.97, 7.89], [1.8, 5.71, 6.02], [6.69, 9.41, 2.55]], "Sn": [[0.04, 10.26, 8.89], [7.05, 2.84, 1.09], [3.07, 1.51, 8.44], [4.88, 9.89, 3.3], [0.64, 1.21, 0.86], [3.06, 4.09, 5.92], [10.47, 4.17, 1.62], [8.43, 8.55, 3.22]]}}, "density": {"method": "The volume that VASP's r²SCAN+rVV10 gave after the learned potential's quench.", "known_error": "It was 4% from the measured density (root mean square) in 45 oxide glasses and dense films.", "g_per_cm3": 6.55}, "thermal_conductivity": {"method": "Calculated by the harmonic theory of Allen and Feldman, in r²SCAN+rVV10 without spin, by our plane-wave PAW DFT code. That relaxed the cell's atoms again at its volume, to 0.003 eV/Å, and found its force constants by perturbation theory, at 500 eV and Γ. They were interpolated to 4×4×4 wavevectors, with the long-ranged forces of the Born charges. A mode's diffusivity sums its couplings to the others by the heat flux, and we gave that sum's delta function a Gaussian's standard deviation of 1.1 meV, which is four spacings of the lower half of the modes. The modes have Bose–Einstein statistics, and the structure is frozen at every temperature. Anharmonicity, the long free paths of sound waves, any electrons' heat and a film's interfaces are left out.", "known_error": "It usually reads low, and it failed its check on films. For about 55 bulk oxide glasses at room temperature, it gave a median 0.8 of the measured value, and 0.65 to 1.1 for eight in ten. About a quarter of those were measured as diffusivities, which we multiplied by our own heat capacities. For 19 oxide and nitride films the median was 0.8 too, but that range was 0.5 to 1.6, and it predicted the changes between one laboratory's films no better than assuming none. In–Zn and In–Ga–Zn oxides read 0.45 to 0.75, and no oxide of Hf or Zr could be checked. Other temperatures are nearly unchecked, and the cold values can be much lower still, as Si₃N₄'s was at 100 K.", "at_300_k_w_per_m_k": 0.791, "along_x_y_and_z_at_300_k_w_per_m_k": [0.764, 0.816, 0.793], "by_temperature_w_per_m_k": {"100 K": 0.434, "150 K": 0.575, "200 K": 0.674, "250 K": 0.744, "300 K": 0.791, "400 K": 0.849, "500 K": 0.88, "600 K": 0.898}}, "dielectric_response": {"method": "Perturbation theory in r²SCAN+rVV10 by our DFT code, on a shifted 2×2×2 mesh, with the ions' part from the harmonic modes at Γ. One soft mode can dominate that part in a cell.", "known_error": "These weren't themselves checked against measurements. In 356 oxide cells both constants were a median 2% above those of a method in VASP, whose static constant erred by about 25% against measured oxides. That one was 1.6 to 1.8 times too high for five of nine films with much La or Zr, and only 0.4 to 0.6 of the four highest measured constants, those of Nb₂O₅, SrTa₂O₆, LaLuO₃ and a bismuth borate.", "electronic_dielectric_constant": 4.34, "static_dielectric_constant": 14.4, "mean_born_charges_e": {"In": 3.26, "Mg": 2.07, "O": -2.12, "Sn": 4.04}}, "run_times": ["r²SCAN+rVV10 relaxation, perturbation theory with a field and Allen–Feldman sums in our DFT code (99 atoms): 644 s on 16 vCPUs (AMD EPYC)."]}